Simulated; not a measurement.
{"material": "amorphous Hf₆₄Ba₃₆ oxide", "family": "amorphous high-κ oxides", "design": {"base": "Hf", "second": "Ba", "second_percent": 36, "third": null, "third_percent": 0, "fourth": null, "fourth_percent": 0, "nitrogen": 0}, "nominal_atomic_percent": {"Ba": 13.64, "Hf": 24.24, "O": 62.12}, "method": "One cell of this glass, which learned potentials quenched from the melt and DFT then relaxed. One cell's values scatter about the glass's. Springs kept the hot anions from pairing. So fast a quench leaves more disorder than a real glass has, and the composition may really crystallise or unmix. VASP then calculated the cells in r²SCAN+rVV10 at one k-point, without spin. A cell counts as relaxed if no force is over 0.15 eV/Å. A learned potential proposes how the ions follow a strain or a field, and directions in which it slides are pinned. That can leave one cell's modulus a fifth too high. The moduli are Voigt's averages, an upper bound. Neighbours are counted within 1.32 times the cation's usual distance to its three nearest anions, and their means are over the cations. The mean bond length averages each kind of bond's median. The formation energy is from the elements' crystals and molecules, whose runs had their own cutoff and k-meshes, with no correction. The electrons' responses are plain r²SCAN's. The spectrum is of independent electrons on a finer mesh, with the empty bands raised by HSE06's shift. Tauc's line is fitted where α is 30,000 to 200,000 per cm, and no gap is given where it ends well below the cells' lowest transitions. The index is at 633 nm, from ε∞ in a finite field, with that spectrum's dispersion.", "check_against_measurements": {"summary": "Against measurements on dense films and bulk glasses of oxides and oxynitrides, this method's mean error, and its root-mean-square error in a change, were: density 1% low and 5% (45 cases); Young's modulus 18% low and 21% (29 cases); index 1% high and 3% (34 cases); dielectric constant κ 3% low and 37% (76 cases); Tauc gap 13% low and 23% (31 cases, and 1 with no value). Over amorphous materials of all sorts, they were 1% high and 2% for 50 bond lengths, and 1% high and 13% for 53 coordination numbers. No formation energy or thermal conductivity was compared.", "properties": {"density": {"bar": "met", "least_change_taken_as_resolved": "12%"}, "Young's modulus": {"bar": "missed, with an error in a change of 21% (23% among films), against a bar of 11% and 64% for predicting no change", "least_change_taken_as_resolved": "26%"}, "refractive index": {"bar": "missed, with an error in a change of 4.1% among films, against a bar of 3.5% and 19% for predicting no change", "least_change_taken_as_resolved": "7%"}, "dielectric constant κ": {"bar": "missed, with an error in a change of 37% (45% among films), against a bar of 15% and 90% for predicting no change", "least_change_taken_as_resolved": "57%"}, "Tauc gap": {"bar": "missed, with an error in a change of 23%, against a bar of 9% and 39% for predicting no change", "least_change_taken_as_resolved": "26%"}, "mean bond length": {"bar": "missed, with an error in a change of 2.7% among films, against a bar of 2% and 22% for predicting no change", "least_change_taken_as_resolved": "4%"}, "mean coordination number": {"bar": "missed, with an error in a change of 13% (15% among films), against a bar of 10% and 69% for predicting no change", "least_change_taken_as_resolved": "17%"}}}, "atoms_in_the_cell": {"Ba": 14, "Hf": 24, "O": 62}, "density_g_per_cm3": 7.381, "youngs_modulus_gpa": 77.189, "mean_coordination": 6.316, "mean_bond_length_angstrom": 2.368, "formation_energy_ev_per_atom": -3.565, "bulk_modulus_gpa": 47.915, "shear_modulus_gpa": 31.339, "failures": [], "structure_from_the_learned_potential": {"cubic_cell_side_angstrom": 11.822, "positions_angstrom": {"Ba": [[9.512, 5.628, 11.069], [5.121, 11.535, 10.799], [8.867, 2.059, 10.169], [6.656, 1.916, 6.873], [0.236, 7.774, 1.051], [10.822, 2.603, 6.232], [0.223, 10.643, 10.019], [9.081, 8.294, 4.769], [9.916, 4.905, 3.502], [3.101, 4.833, 6.205], [5.487, 2.114, 3.196], [2.985, 6.239, 10.926], [3.613, 8.58, 7.548], [9.773, 0.349, 2.624]], "Hf": [[6.843, 5.255, 5.81], [11.507, 3.176, 1.088], [6.291, 7.948, 11.074], [3.974, 2.473, 9.238], [6.191, 5.613, 8.941], [8.674, 10.054, 11.415], [9.736, 11.328, 7.048], [1.988, 0.979, 7.386], [0.465, 7.273, 5.079], [7.033, 11.148, 4.686], [0.63, 6.781, 8.634], [9.524, 5.509, 7.314], [0.534, 3.762, 9.526], [1.443, 2.1, 3.565], [6.461, 9.74, 1.847], [3.843, 10.877, 4.573], [1.915, 11.302, 1.81], [0.489, 11.121, 5.25], [2.528, 5.04, 2.566], [3.564, 7.931, 3.253], [6.075, 6.033, 2.488], [5.705, 4.143, 11.789], [2.982, 2.412, 0.553], [8.907, 8.287, 8.847]], "O": [[4.386, 5.728, 3.401], [6.472, 4.139, 1.823], [2.451, 11.053, 6.116], [2.636, 6.986, 1.646], [5.056, 7.327, 9.599], [9.722, 3.931, 1.159], [5.329, 11.681, 5.683], [7.538, 4.679, 7.768], [1.566, 8.212, 9.529], [7.225, 4.286, 10.535], [7.297, 11.176, 0.695], [11.262, 2.55, 3.113], [2.949, 0.58, 9.112], [0.858, 4.708, 1.422], [0.285, 5.668, 10.444], [5.813, 3.767, 5.248], [8.79, 4.455, 5.697], [4.711, 4.43, 9.699], [3.28, 0.374, 0.63], [1.169, 1.473, 5.461], [11.269, 2.801, 10.957], [9.825, 11.613, 11.238], [2.816, 9.781, 2.872], [7.368, 6.196, 4.014], [11.113, 7.175, 3.401], [9.951, 9.884, 8.369], [5.521, 8.021, 2.649], [2.146, 6.716, 4.151], [7.972, 9.997, 3.281], [1.578, 4.064, 4.166], [4.027, 8.878, 5.02], [7.7, 1.049, 4.254], [11.0, 5.996, 6.003], [10.382, 11.766, 5.18], [3.725, 4.474, 0.759], [2.308, 3.027, 10.557], [5.218, 9.298, 0.21], [9.079, 1.175, 7.749], [7.762, 8.489, 0.756], [0.725, 2.31, 8.143], [8.115, 10.431, 6.215], [9.893, 8.558, 10.764], [1.735, 5.072, 8.444], [0.502, 11.664, 3.294], [4.913, 2.28, 11.662], [1.543, 7.267, 6.853], [10.478, 4.192, 8.521], [0.825, 10.193, 0.664], [2.996, 0.586, 3.558], [8.377, 7.237, 7.086], [10.418, 6.947, 8.623], [3.074, 2.975, 2.544], [7.425, 9.517, 9.941], [7.641, 6.865, 9.791], [11.791, 9.196, 5.274], [5.879, 6.28, 0.372], [1.159, 1.628, 1.376], [3.473, 2.467, 7.32], [5.492, 10.927, 3.213], [5.424, 6.049, 7.069], [0.093, 11.596, 7.298], [5.718, 1.649, 9.134]]}}, "structure_relaxed_by_dft": {"cubic_cell_side_angstrom": 11.743, "positions_angstrom": {"Ba": [[9.434, 5.656, 11.021], [5.077, 11.418, 10.671], [8.758, 2.07, 10.168], [6.626, 1.943, 6.807], [0.228, 7.744, 0.913], [10.733, 2.619, 6.137], [0.286, 10.754, 10.018], [9.043, 8.211, 4.672], [9.811, 4.83, 3.382], [3.089, 4.806, 6.179], [5.438, 2.04, 3.147], [2.956, 6.178, 10.859], [3.583, 8.58, 7.54], [9.676, 0.31, 2.573]], "Hf": [[6.79, 5.247, 5.724], [11.419, 3.043, 1.016], [6.236, 7.928, 10.993], [3.988, 2.449, 9.219], [6.137, 5.616, 8.85], [8.634, 9.983, 11.334], [9.697, 11.285, 7.082], [2.01, 0.981, 7.323], [0.445, 7.181, 5.018], [7.012, 11.036, 4.735], [0.62, 6.792, 8.596], [9.433, 5.495, 7.251], [0.524, 3.752, 9.435], [1.416, 2.057, 3.539], [6.399, 9.709, 1.846], [3.832, 10.763, 4.591], [1.986, 11.222, 1.824], [0.46, 11.035, 5.218], [2.465, 5.005, 2.58], [3.558, 7.84, 3.254], [6.02, 5.966, 2.441], [5.686, 4.12, 11.678], [2.963, 2.433, 0.554], [8.797, 8.291, 8.744]], "O": [[4.347, 5.67, 3.381], [6.461, 4.071, 1.786], [2.428, 10.945, 6.115], [2.587, 6.922, 1.647], [4.998, 7.307, 9.53], [9.6, 3.745, 1.043], [5.312, 11.503, 5.76], [7.477, 4.666, 7.677], [1.565, 8.209, 9.5], [7.201, 4.284, 10.419], [7.206, 11.134, 0.659], [11.162, 2.487, 3.047], [2.911, 0.574, 9.093], [0.879, 4.556, 1.343], [0.241, 5.669, 10.38], [5.739, 3.76, 5.18], [8.709, 4.419, 5.614], [4.679, 4.423, 9.612], [3.401, 0.42, 0.743], [1.149, 1.426, 5.426], [11.231, 2.662, 10.804], [9.848, 11.512, 11.458], [2.843, 9.701, 2.9], [7.34, 6.157, 3.929], [11.07, 7.081, 3.292], [9.767, 10.026, 8.611], [5.497, 7.955, 2.613], [2.142, 6.613, 4.143], [7.933, 9.949, 3.262], [1.483, 4.024, 4.16], [4.036, 8.761, 5.019], [7.632, 1.037, 4.308], [10.891, 5.916, 5.9], [10.304, 11.696, 5.171], [3.74, 4.431, 0.78], [2.28, 3.04, 10.475], [5.135, 9.229, 0.24], [9.034, 1.232, 7.71], [7.713, 8.464, 0.759], [0.749, 2.349, 8.021], [8.124, 10.288, 6.247], [9.782, 8.427, 10.726], [1.75, 5.093, 8.415], [0.511, 11.562, 3.26], [4.834, 2.291, 11.436], [1.499, 7.248, 6.8], [10.401, 4.212, 8.471], [0.977, 10.104, 0.618], [2.989, 0.573, 3.593], [8.274, 7.225, 6.999], [10.34, 6.995, 8.484], [3.042, 2.954, 2.562], [7.306, 9.487, 9.877], [7.59, 6.864, 9.687], [11.67, 9.105, 5.209], [5.853, 6.229, 0.34], [1.178, 1.556, 1.335], [3.503, 2.425, 7.273], [5.474, 10.877, 3.25], [5.371, 6.048, 6.991], [0.085, 11.497, 7.291], [5.735, 1.616, 9.066]]}}, "run_times": ["melt and quench on the learned potential PET-MAD-S 1.6 (with VASP's single points, to correct its pressure), 6 runs (98 to 100 atoms): 4,716 to 22,320 s each on 4 vCPUs (AMD EPYC, Intel Xeon).", "r²SCAN+rVV10 relaxation in VASP, 6 runs (98 to 100 atoms): 403 to 3,380 s each on 16 vCPUs (AMD EPYC, Intel Xeon).", "r²SCAN response to a field in VASP, 4 runs (98 to 100 atoms): 1,047 to 2,475 s each on 16 vCPUs (AMD EPYC, Intel Xeon).", "r²SCAN+rVV10 force constants in VASP, 4 runs (98 to 100 atoms): 639 to 1,291 s each on 16 vCPUs (AMD EPYC).", "r²SCAN+rVV10 elastic constants in VASP, 6 runs (98 to 100 atoms): 1,415 to 2,770 s each on 16 vCPUs (AMD EPYC).", "HSE06 levels in VASP, 4 runs (98 to 100 atoms): 310 to 458 s each on 16 vCPUs (AMD EPYC).", "r²SCAN optical spectrum in VASP, 4 runs (98 to 100 atoms): 1,003 to 2,356 s each on 16 vCPUs (AMD EPYC, Intel Xeon)."]}